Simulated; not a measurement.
{"formula": "NaTlNpF6", "space_group": "P-31c", "property": "orbital make-up of the electronic states", "method": {"name": "r²SCAN+U (U = 1 eV on Np), with Löwdin's projections of the states", "program": "dft", "known_error": "We haven't tested it with a U on an f shell, and without a U another choice of orbitals often changes a share by 10 to 60% of itself, and typically moves a centre by 0.1 eV, or by 0.3 for an early metal's d and 0.7 for a metal's p."}, "notes": ["The DFT code projects the states on free atoms' orbitals, made orthogonal by Löwdin's method, and our own script averages over energy, so counts and shares are approximate.", "A shell's centre is the mean energy of the middle 80% of its filled states, over all its element's atoms, and its marks are the means around their 10% and 90% points. Its count includes its share of the bonds, so a formally empty shell has one too.", "What a shell has below the lowest energy that is counted, as in the 2s bands of N, O and F, is left out, so its count can be short.", "Energies are from the valence-band top, and states are counted down to −12 eV, or −17 for Tl 6s. A shell may have gaps between its marks, so its centre is a mean and needn't be a level. Weight in a distant band can pull a mark far out, and the centre too.", "The U lowers the filled states of the shell that it acts on and raises the empty ones, so these figures depend on its size.", "In reality the 5f states of Np are much changed by spin–orbit coupling and by correlation, which are left out, so their figures are only a rough guide.", "The shares of the highest filled and the lowest empty state are means over any states that are degenerate with them. Those within 0.3 eV can differ, since a flatter band nearby can outweigh that state.", "The rest of the states lies in shells that aren't named, such as most elements' outer s, or in no orbital, as between the atoms. Most metals' empty p shells aren't projected on, so their neighbours' counts and shares take in part of that weight.", "The d shell of Np is wide enough to take in part of the neighbours' states, so its weight in the filled states can be too high.", "These states are calculated without spin–orbit coupling, which would split Tl 6p.", "The remaining notes are on the crystal's structure and ground state.", "The ground state's moments on neptunium are the spins alone, without the orbital moments that spin–orbit coupling brings. The real moments on neptunium, and their order, may be quite different, or they may vanish.", "With spin–orbit coupling a gap in r²SCAN+U is usually too narrow, so it needn't be nearer the real one than the gap without.", "r²SCAN+U can choose the wrong magnetic order, or give one to a crystal that really has none."], "caution": "The crystal's structure or ground state is in some doubt; see the notes after the results.", "values": {"filled_shells": {"Tl 6s": {"electrons_per_atom": 1.9, "centre_eV": -2.49, "lower_mark_eV": -5.1, "upper_mark_eV": -1.3}, "Tl 6p": {"electrons_per_atom": 0.3, "centre_eV": -3.97, "lower_mark_eV": -4.7, "upper_mark_eV": -3.0}, "Np 6d": {"electrons_per_atom": 1.2, "centre_eV": -4.38, "lower_mark_eV": -4.9, "upper_mark_eV": -3.7}, "Np 5f": {"electrons_per_atom": 3.6, "centre_eV": -0.81, "lower_mark_eV": -3.7, "upper_mark_eV": 0.0}, "F 2p": {"electrons_per_atom": 5.5, "centre_eV": -3.64, "lower_mark_eV": -4.6, "upper_mark_eV": -2.9}}, "shares_within_0.3_eV_of_the_valence_band_top_percent": {"Np 5f": 87, "F 2p": 12, "the rest": 1}, "shares_within_0.3_eV_of_the_conduction_band_bottom_percent": {"Np 5f": 93, "F 2p": 6, "the rest": 1}, "shares_of_the_highest_filled_state_percent": {"Np 5f": 82, "F 2p": 14, "Tl 6s": 2, "the rest": 3}, "shares_of_the_lowest_empty_state_percent": {"Np 5f": 98, "F 2p": 2}, "other_spins_edge_below_the_valence_band_top_eV": 1.23, "other_spins_edge_above_the_conduction_band_bottom_eV": 0.25, "top_and_bottom_have_opposite_spins": false}, "structure": {"cell": {"a": 6.061, "c": 11.339}, "sites": [["Na", "2c", "1/3", "2/3", 0.25], ["Tl", "2b", 0, 0, 0], ["Np", "2d", "2/3", "1/3", 0.25], ["F", "12i", 0.0167, 0.3801, 0.647]], "relaxed_in": "r²SCAN+U (U = 1 eV on Np)", "starting_structure": "a calculated one from the Alexandria database"}, "ground_state": {"method": "r²SCAN+U", "program": "dft", "energy_above_hull_meV_per_atom": 66, "magnetic_order": "ferromagnetic", "kind_of_order_is_decided_in_this_method": false}, "notes_on_the_results": {"notes": ["The remaining notes are on the crystal's structure and ground state.", "The magnetic order is undecided, since the lowest states are too close to rank with confidence.", "The electrons with a U may settle in several states, and this is the lowest that a search found in this cell."]}, "run_times": {"this_property": ["r²SCAN+U single point with density of states (18 atoms, 75 k-points, 605-point k-mesh for the density of states, spin-polarised): 55 s on 16 vCPUs (Intel Xeon)."]}}